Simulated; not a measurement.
{"formula": "CsIrZnH6", "space_group": "P312", "property": "spin–orbit splittings at the band edges", "method": {"name": "r²SCAN with spin–orbit coupling", "program": "dft", "known_error": "In our tests on 11 semiconductors with no atom heavier than tellurium, r²SCAN's split-off energies were typically 5% under the measured ones (in Carrier and Wei, arXiv:cond-mat/0403409), while its gaps are usually too narrow, and its spin splittings have had only one test against measurement (Sakano et al., arXiv:1205.3005)."}, "notes": ["The bands, and so the gap, were made self-consistent with spin–orbit coupling, with no atom moved.", "Coordinates of k are in the reciprocal axes of the conventional cell.", "The remaining notes are on the crystal's structure and ground state.", "The gap in r²SCAN is typically 20 to 30% too narrow, by our tests.", "With spin–orbit coupling a gap in r²SCAN is usually too narrow, so it needn't be nearer the real one than the gap without."], "values": {"r²SCAN_gap_without_the_coupling_eV": 3.14, "r²SCAN_gap_with_the_coupling_eV": 2.97, "valence_top_at": "near k = (0, 0, 0.29)", "conduction_bottom_at": "near k = (0.33, 0.33, 0.17)", "valence_spin_splitting_meV": 170, "valence_spin_splitting_coefficient_α_eV_Å": 0.59, "conduction_spin_splitting_meV": 49}, "structure": {"cell": {"a": 4.621, "c": 6.574}, "sites": [["Cs", "1a", 0, 0, 0], ["Ir", "1d", "1/3", "2/3", 0.5], ["Zn", "1f", "2/3", "1/3", 0.5], ["H", "6l", 0.0505, 0.3732, 0.3488]], "relaxed_in": "r²SCAN", "starting_structure": "a calculated one from the Alexandria database"}, "ground_state": {"method": "r²SCAN", "program": "dft", "energy_above_hull_meV_per_atom": 0, "magnetic_order": "none"}, "notes_on_the_results": {"notes": ["Without the coupling, neither edge is a threefold level that lies clear of the other bands, so no split-off energy is given.", "Spins at the valence edge: the band's two branches lie 172 meV apart. The edge lies 0.199 Å⁻¹ from A, where time reversal makes them meet, and 68 meV higher than the band there. Near A they part by 2αk, with a linear coefficient α of 0.59 eV Å along [0 0 1] and next to nothing across it. The spins keep mostly to one axis, along [0 0 1]. Their component along it makes up 100% of their squared length, with each direction of k weighted by its splitting squared. Rashba's pattern makes up 0% of the spins' squared length, with the same weights.", "Spins at the conduction edge: the band's two branches lie 49 meV apart, with their spins along [0 0 1]. The edge is a valley away from the k-points at which time reversal makes them meet, so it has no linear coefficient. Of such points the band comes nearest to the edge at L, 17 meV higher, near which its branches part by 2αk, with α of 0.21 eV Å along [0 1 2], 0.11 along [2 1 0], and next to nothing at right angles to both."]}, "run_times": {"this_property": ["r²SCAN+SOC single point with band energies (9 atoms, 81 k-points, with a search for the band edges over many further k-points): 13 s on 16 vCPUs (Intel Xeon)."]}}